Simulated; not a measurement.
{"formula": "La4PdAgAu2", "space_group": "R-3m", "property": "orbital make-up of the electronic states", "method": {"name": "r²SCAN, with Löwdin's projections of the states", "program": "our DFT code", "known_error": "In our tests on 61 crystals, our DFT code and VASP agreed within 0.05 eV on a centre and 1 point on a share nine times in ten, but another choice of orbitals often changes a share by 10 to 60% of itself, and typically moves a centre by 0.1 eV, or by 0.3 for an early metal's d and 0.7 for a metal's p."}, "notes": ["Our DFT code projects the states on free atoms' orbitals, made orthogonal by Löwdin's method, and our own script averages over energy, so counts and shares are approximate.", "A shell's centre is the mean energy of the middle 80% of its filled states, over all its element's atoms, and its marks are the means around their 10% and 90% points. Its count includes its share of the bonds, so a formally empty shell has one too.", "Energies are from the Fermi level, and states are counted down to −12 eV, or −17 for La 5d. A shell may have gaps between its marks, so its centre is a mean and needn't be a level. Weight in a distant band can pull a mark far out, and the centre too.", "Densities of states are of both spins, and are converged to about 5%, except beside narrow peaks and in dips. Those at the Fermi level are averaged over about 0.1 eV, so beside a steep edge they take in its tail.", "The rest of the states lies in shells that aren't named, such as most elements' outer s, or in no orbital, as between the atoms. Most metals' empty p shells aren't projected on, so their neighbours' counts and shares take in part of that weight.", "The d shell of La is wide enough to take in part of the neighbours' states, so its weight in the filled states and at the Fermi level can be too high.", "The f shell of La is empty in the free atom, so its count is mixed in from other states, and its weight in the filled states and at the Fermi level depends much on the projection.", "These states are calculated without spin–orbit coupling, which would split Au 5d."], "structure": {"cell": {"a": 5.316, "c": 25.978}, "sites": [["La", "6c", 0, 0, 0.12], ["La", "6c", 0, 0, 0.3699], ["Pd", "3a", 0, 0, 0], ["Ag", "3b", 0, 0, 0.5], ["Au", "6c", 0, 0, 0.243]], "relaxed_in": "r²SCAN", "starting_structure": "a calculated one from the Alexandria database"}, "values": {"filled_shells": {"La 5d": {"electrons_per_atom": 2.2, "centre_eV": -2.14, "lower_mark_eV": -5.1, "upper_mark_eV": -0.2}, "La 4f": {"electrons_per_atom": 0.2, "centre_eV": -1.94, "lower_mark_eV": -5.0, "upper_mark_eV": -0.1}, "Pd 4d": {"electrons_per_atom": 9.2, "centre_eV": -3.22, "lower_mark_eV": -3.6, "upper_mark_eV": -2.8}, "Ag 4d": {"electrons_per_atom": 9.7, "centre_eV": -5.01, "lower_mark_eV": -5.4, "upper_mark_eV": -4.4}, "Au 5d": {"electrons_per_atom": 9.5, "centre_eV": -4.89, "lower_mark_eV": -5.2, "upper_mark_eV": -4.4}}, "states_at_the_fermi_level_per_eV_per_atom": 0.88, "mean_states_per_eV_per_atom_in_ranges_from_the_fermi_level": {"−1.5 to 0 eV": 0.56, "−0.3 to 0 eV": 0.86, "0 to 0.3 eV": 0.9, "0 to 1.5 eV": 1.23}, "shares_at_the_fermi_level_percent": {"La 5d": 63, "La 4f": 8, "Au 5d": 3, "Pd 4d": 3, "Ag 4d": 1, "the rest": 22}, "states_at_the_fermi_level_per_eV_per_atom_of_its_element": {"La 5d": 1.11, "La 4f": 0.14, "Pd 4d": 0.2, "Ag 4d": 0.077, "Au 5d": 0.1}}, "ground_state": {"method": "r²SCAN", "program": "our DFT code", "energy_above_hull_meV_per_atom": 54, "magnetic_order": "none"}, "notes_on_the_results": {"notes": ["Within 1.5 eV of the Fermi level the density of states, per eV and atom and averaged over about 0.1 eV, is highest (2.27) at the upper end of that range. Within 1.5 eV of the Fermi level it is lowest (0.16) at the lower end of that range."]}, "run_times": {"this_property": ["Our DFT code, r²SCAN single point with density of states (8 atoms, 8×8×8 k-mesh, 15×15×15 k-mesh for the density of states): 29 s on 16 vCPUs (AMD EPYC)."]}}